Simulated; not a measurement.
{"formula": "Mn2ZrSnO6", "space_group": "R3", "property": "lattice thermal conductivity", "of": {"temperature_K": 600}, "method": {"name": "the phonons' Boltzmann equation with three-phonon, four-phonon and isotope scattering but none by spins, and wave-like tunnelling between branches, on forces from r²SCAN+U", "program": "The DFT code, phono3py 4.13 and FourPhonon 1.3, with our own scripts for the force constants", "known_error": "In our test of r²SCAN near 300 K on 7 crystals with such strongly damped phonons, it was typically a factor of 1.4 from the measured value, and mostly too low. None of those was a metal or a magnet, or held hydrogen."}, "notes": ["The crystal is taken as perfectly ordered, and any mixing of its elements on one kind of site, as in a solid solution, would usually lower the conductivity, and greatly if their masses differ widely.", "The conductivity is a mean over directions, for the perfect lattice as it is at 0 K, whether or not that survives to this temperature.", "The force constants were fitted to the forces in 142 randomly displaced supercells, with Born charges found by perturbation theory with PBEsol+U, on the crystal as relaxed in that, with a U of 3.9 eV on Mn.", "The forces are those of the ferrimagnetic state that was calculated, at 0 K. Heat that the spins carry is left out, and so is their scattering of phonons. That scattering would lower the lattice's part, above all where the spins are disordered. In our test at 300 K, MnF₂, MnO and MnTe, and NiO and Fe₂O₃ with a U, came out at 0.7 to 1.4 times their measured conductivities, but Cr₂O₃ at 3.4 times.", "The strongest bonds set the cubic forces' share, which says little of a loosely held atom.", "The carriers' medians are weighted by the heat that each mode carries, and that of the free path needn't be the product of the other two. These medians follow whichever modes still carry the heat, so more scattering can raise them.", "Branches are counted from the lowest at each wavevector.", "The phonons' mesh has 1,089 wavevectors, and a listed mode's share of the heat is that of all its equivalent wavevectors together. The modes nearest Γ also stand for the longer waves that the mesh misses, so their shares, and those of the lowest frequencies, depend on the mesh.", "Tunnelling between branches is in the conductivity, and is left out of the shares of the heat and of the medians.", "An element's sites are numbered in the order in which the structure lists them.", "The heat capacity and the diffusivity too are the vibrations' alone.", "Wavevectors q are in the reciprocal axes of the conventional cell.", "The values leave out spin–orbit coupling.", "The remaining notes are on the crystal's structure and ground state.", "In our tests on oxides of divalent Mn or Ni, the gap in r²SCAN with a U was mostly too narrow, by up to 1.8 eV.", "r²SCAN+U can choose the wrong magnetic order, or give one to a crystal that really has none."], "caution": "Some of these results are doubtful; see the notes after them.", "structure": {"cell": {"a": 5.403, "c": 14.291}, "sites": [["Mn", "3a", 0, 0, 0], ["Mn", "3a", 0, 0, 0.4955], ["Zr", "3a", 0, 0, 0.2169], ["Sn", "3a", 0, 0, 0.7142], ["O", "9b", 0.0467, 0.3502, 0.7842], ["O", "9b", 0.0486, 0.6932, 0.286]], "relaxed_in": "r²SCAN+U (U = 1.7 eV on Mn)", "starting_structure": "a calculated one from the Alexandria database"}, "values": {"conductivity_W_per_m_K": 3.6, "conductivity_by_axis_W_per_m_K": {"a": 3.7, "b": 3.7, "c": 3.4}, "isotopically_pure_conductivity_W_per_m_K": 3.6, "conductivity_in_100_nm_grains_W_per_m_K": 2.8, "conductivity_by_axis_within_one_100_nm_grain_W_per_m_K": {"a": 2.8, "b": 2.8, "c": 2.7}, "frequency_below_which_heat_is_carried_in_100_nm_grains_cm-1": {"50%": 80, "90%": 238}, "percent_of_heat_by_the_lowest_three_branches_in_100_nm_grains": 72, "lattice_thermal_diffusivity_mm2_per_s": 1.1, "isochoric_heat_capacity_MJ_per_m3_K": 3.23, "heat_carriers": {"median_free_path_nm": 24, "median_speed_km_per_s": 3.4, "median_lifetime_ps": 5.2, "percent_of_heat_capacity_that_carries_half_the_heat": 0.41}, "frequency_below_which_heat_is_carried_cm-1": {"50%": 65, "90%": 188}, "percent_of_heat_by_frequency_cm-1": {"0 to 50": 42, "50 to 100": 32, "100 to 150": 11, "150 to 200": 6, "200 to 250": 3, "250 to 300": 3, "over 300": 4}, "percent_of_heat_by_branch": {"1": 29, "2": 23, "3": 27, "4": 3, "5": 2, "6": 2, "7 to 30": 14}, "modes_that_carry_the_most_heat": [{"branch": 3, "at": "q = (1/11, 0, 0)", "equivalent_wavevectors": 6, "frequency_cm-1": 47, "speed_km_per_s": 7.2, "lifetime_ps": 19, "percent_of_heat": 10.3}, {"branch": 1, "at": "q = (1/11, 0, 0)", "equivalent_wavevectors": 6, "frequency_cm-1": 24, "speed_km_per_s": 3.6, "lifetime_ps": 41, "percent_of_heat": 5.7}, {"branch": 1, "at": "q = (1/11, 0, 1/3)", "equivalent_wavevectors": 6, "frequency_cm-1": 35, "speed_km_per_s": 3.4, "lifetime_ps": 29, "percent_of_heat": 3.7}, {"branch": 2, "at": "q = (1/11, 0, 0)", "equivalent_wavevectors": 6, "frequency_cm-1": 25, "speed_km_per_s": 3.8, "lifetime_ps": 24, "percent_of_heat": 3.6}, {"branch": 3, "at": "q = (0, 0, 1/3)", "equivalent_wavevectors": 2, "frequency_cm-1": 49, "speed_km_per_s": 6.2, "lifetime_ps": 17, "percent_of_heat": 3.3}, {"branch": 1, "at": "q = (0, 1/11, 1/3)", "equivalent_wavevectors": 6, "frequency_cm-1": 35, "speed_km_per_s": 3.4, "lifetime_ps": 22, "percent_of_heat": 2.7}, {"branch": 3, "at": "q = (0, 1/11, 1/3)", "equivalent_wavevectors": 6, "frequency_cm-1": 69, "speed_km_per_s": 6.5, "lifetime_ps": 5.1, "percent_of_heat": 2.4}, {"branch": 3, "at": "q = (1/11, 0, 1/3)", "equivalent_wavevectors": 6, "frequency_cm-1": 68, "speed_km_per_s": 6.5, "lifetime_ps": 5.2, "percent_of_heat": 2.4}], "heat_capacity_weighted_anharmonic_linewidth_percent_of_frequency": 5.5, "cubic_forces_at_classical_thermal_displacements_percent_of_harmonic": 22, "four_phonon_percent_of_heat_carrying_phonons_scattering": 14, "tunnelling_percent_of_conductivity": 20}, "ground_state": {"method": "r²SCAN+U", "program": "dft", "energy_above_hull_meV_per_atom": 28, "magnetic_order": "ferrimagnetic"}, "notes_on_the_results": {"notes": ["The conductivity would be 14% higher without four-phonon scattering, and unchanged in the relaxation-time approximation.", "Our own correction for the longest sound waves, which phono3py's mesh samples poorly, gives 13% of the conductivity.", "The grains' walls are taken to scatter every phonon. The conductivity in grains includes 0.71 W/(m K) of tunnelling, which was calculated again with the walls' scattering added to the modes' widths. The values by axis within one grain include tunnelling.", "Tunnelling isn't calculated again for the mean values without four-phonon scattering and with one isotope of each element, but is held at 0.70 W/(m K).", "By the fitted force constants, the lowest optical mode at Γ is 132 cm⁻¹, moving the atoms mostly along c, with 81% of its kinetic energy on Mn (53% on Mn2 and 29% on Mn1) and 13% on Zr; and the lowest mode of the waves that double the cell, at q = (0, 1/2, 1), is 93 cm⁻¹, with 38% of its kinetic energy on Mn (22% on Mn1 and 17% on Mn2), 24% on Sn, 20% on Zr and 17% on O. A mode can be low because its atoms are heavy, so these shares needn't show which atom is held most loosely.", "At 600 K its phonons are strongly damped. Heat then also shifts their frequencies, which is left out, and can change the value by a third or more.", "A separate calculation of its harmonic spectrum, by frozen waves, found no imaginary mode at its own wavevectors.", "The remaining notes are on the crystal's structure and ground state.", "Its opposed Mn moments are equal, as in an antiferromagnet, and it counts as ferrimagnetic only because no symmetry relates their sites."]}, "run_times": {"this_property": ["Drawing of randomly displaced supercells: 2 s on 4 vCPUs (AMD EPYC).", "r²SCAN+U single point, 110 runs (spin-polarised): from 7 s (50 atoms, 6 k-points) to 34 s (50 atoms, 9 k-points) on 16 vCPUs, summing to 25 min.", "r²SCAN+U single point, 36 runs (30 atoms, spin-polarised): from 16 s (9 k-points) to 42 s (12 k-points) on 4 vCPUs, summing to 18 min.", "PBEsol+U single point, 2 runs (10 atoms, spin-polarised): 9 s (98 k-points) and 17 s (7×7×7 k-mesh) on 4 vCPUs (Intel Xeon).", "PBEsol+U relaxation (10 atoms, 98 k-points, spin-polarised, 5 steps): 13 s on 4 vCPUs (Intel Xeon).", "PBEsol+U single point with band energies (10 atoms, 7×7×7 k-mesh, bands at 89 k-points, spin-polarised): 13 s on 16 vCPUs (Intel Xeon).", "PBEsol+U single point with band energies, 4 runs (10 atoms, 7×7×7 k-mesh, spin-polarised): from 20 s (bands at 26 k-points) to 22 s (bands at 7 k-points) on 4 vCPUs (Intel Xeon), summing to 86 s.", "PBEsol+U DFPT permittivity and Born charges with their ground state (10 atoms, 5×5×5 k-mesh, further k-points of its own for the field's response, spin-polarised): 23 s on 16 vCPUs (Intel Xeon).", "phono3py and FourPhonon, phonon Boltzmann transport with three-phonon scattering and randomly sampled four-phonon processes, after a fit of force constants to given forces (10 atoms, 1,089 three-phonon q-points): 4.8 min on 16 vCPUs (AMD EPYC).", "Together these used 9.5 vCPU-hours."]}}